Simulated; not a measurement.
{"formula": "CsH2PO4", "space_group": "P2_1/m", "property": "relaxed structure and ground state", "method": {"name": "MS2", "program": "VASP 6.6.1", "in_general": "The crystal is relaxed with density functional theory in VASP, a plane-wave PAW code, using MS2, a meta-GGA functional, with spin. DFT starts from a learned potential's guess (PET-MAD or PET-OMat) where that lies near the starting structure, and from the starting structure too where the guess goes far. A few collinear magnetic orders are tried wherever a moment survives, and the relaxation keeps the starting symmetry unless such an order lowers it. All this is at 0 K, for perfectly ordered crystals, without zero-point energy, spin–orbit coupling, a Hubbard U or long-range dispersion forces. VASP gives the energies, forces and stresses, and our own optimiser moves the atoms and the cell, with the stress corrected for the finite cutoff. In our tests, runs on one structure settled in states up to 0.17 eV per atom apart, and volumes were up to 8% too small.", "caveats": ["In the real crystal, the H of each of the shortest hydrogen bonds lies in one of two places at random. Here it lies midway between them."]}, "values": {"volume_Å3_per_atom": 14.78, "density_g_per_cm3": 3.23, "formation_energy_eV_per_atom": -1.837, "band_gap_eV": 5.7, "least_direct_gap_eV": 5.8, "magnetic_order": "none"}, "structure": {"cell": {"a": 4.973, "b": 6.309, "c": 7.973, "beta": 109.04}, "sites": [["Cs", "2e", 0.4661, 0.25, 0.7342], ["H", "2a", 0, 0, 0], ["H", "2e", 0.6896, 0.25, 0.3473], ["P", "2e", 0.0337, 0.25, 0.2312], ["O", "2e", 0.3504, 0.25, 0.3187], ["O", "2e", 0.9005, 0.25, 0.3871], ["O", "4f", 0.0822, 0.5488, 0.8793]], "relaxed_in": "MS2", "starting_structure": "a calculated one from the Materials Project", "before_relaxation": {"space_group": "P2_1/m", "cell": {"a": 4.949, "b": 6.589, "c": 8.039, "beta": 107.82}, "sites": [["Cs", "2e", 0.4494, 0.25, 0.7318], ["H", "2a", 0, 0, 0], ["H", "2e", 0.6723, 0.25, 0.345], ["P", "2e", 0.0316, 0.25, 0.2298], ["O", "2e", 0.3501, 0.25, 0.318], ["O", "2e", 0.8885, 0.25, 0.3828], ["O", "4f", 0.0796, 0.5555, 0.8802]]}}, "measured": ["Measured at an unlisted temperature, in space group P2_1: a = 4.883 Å, b = 6.372 Å, c = 7.906 Å and β = 107.73° (Itoh et al., Journal of the Physical Society of Japan 52, 2626, 1983; COD 1535907). That crystal had deuterium in place of hydrogen. The relaxed volume is 0.9% larger. The relaxed crystal is more symmetric than the measured one: its cell's shape differs by strains of up to 2.0%, and its atoms are displaced by up to 0.15 Å."], "notes_on_the_results": {"notes": ["Relaxed CsH₂PO₄: space group P2_1/m, 16 atoms in the primitive cell, 14.78 Å³ per atom, 3.23 g/cm³", "Neighbours: Cs has 12 O at 3.16 to 3.61 Å [1 more O at 4.03 Å]. H1 has 2 O at 1.20 Å (180° apart). H2 has 1 O at 0.99 Å, and faces 1 O at 1.63 Å (O–H···O 170°). P has 4 O (1 at 1.50, 2 at 1.55 and 1 at 1.59 Å). O1 has 1 P at 1.50 Å and 3 Cs (1 at 3.17 and 2 at 3.35 Å). O2 has 1 H at 0.99 Å, 1 P at 1.59 Å and 3 Cs (1 at 3.24 and 2 at 3.61 Å). O3 has 1 H at 1.20 Å, 1 P at 1.55 Å and 3 Cs (1 at 3.16, 1 at 3.41 and 1 at 3.46 Å). The shortest Cs–P distance is 3.88 Å.", "Formation energy: −1.837 eV per atom, from bcc Cs (space group Im-3m), H₂ molecules, black P (space group Cmce; measured enthalpies usually start from red P or else from white P, which lies higher) and O₂ molecules.", "Magnetism: no moments survive from a start with parallel spins.", "Band gap (MS2): 5.70 eV, indirect, from the zone-boundary point k = (0.5, 0, 0) to Γ. The least direct gap is 5.80 eV, at Γ. Here k is in the reciprocal axes of the conventional cell."]}, "run_times": {"this_calculation": ["The learned potential PET-MAD, first guess at the structure, which DFT may not use (16 atoms): 13 s on 4 vCPUs (Intel Xeon).", "VASP, MS2 single point, 2 runs (16 atoms): 2.3 min (24 k-points, spin-polarised, light settings) and 3.8 min (90 k-points) on 4 vCPUs.", "The learned potential PET-OMat, finite-difference Hessian to precondition DFT's relaxation (16 atoms): 10 s on 4 vCPUs (Intel Xeon).", "VASP, MS2 relaxation (16 atoms, 24 k-points, 5 steps): 5.3 min on 16 vCPUs (Intel Xeon).", "VASP, MS2 single point with band energies (16 atoms, 40 k-points, bands at 130 k-points): 6.3 min on 16 vCPUs (Intel Xeon).", "Together these used 3.5 vCPU-hours."]}}